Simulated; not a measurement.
{"formula": "LiZnNbO4", "space_group": "P4_322", "property": "the electronic and static permittivities, Born charges and optical vibrations at Γ", "method": {"name": "the dielectric response, starting from the crystal as relaxed in PBE0", "program": "our DFT code", "run_in": "PBE0", "by_quantity": ["birefringence: PBE0, of the electrons alone, at long wavelengths; in size", "refractive index: PBE0, of the electrons alone, at long wavelengths"], "in_general": "Perturbation theory gives the electronic permittivity and, except in most magnets, the Born charges. Where it can't take the ground state's functional, another stands in. Harmonic vibrations give the ions' part. Against measurements, r²SCAN's electronic permittivity was typically 5% off (HSE06's 2%), at worst 31% high or 66% low, and the top frequency 3%. Across 120 crystals, r²SCAN's static permittivity was typically 4% off below 20, and 21% above. Our DFT code gives the electrons' response and force constants. A repeat uses VASP. Our own scripts take slopes where runs give only forces or Berry phases, impose symmetry and sum rules, find the modes, and apply Gonze and Lee's formulas.", "caveats": ["Our DFT code calculated the response to a field and the vibrations at Γ by perturbation theory in PBE0, for the relaxed crystal. The force constants come from a coarser k-mesh than usual, and are corrected by the change that r²SCAN shows between the two. The field's k-mesh was a little too coarse. So the response is corrected by two thirds of the change that r²SCAN shows from that mesh to a converged one, since HSE06's electronic permittivity changed by about that share in our tests.", "Those differ slightly, which adds to the error of any difference between the runs, and can by itself fail a check."]}, "values": {"electronic_permittivity": 3.89, "static_permittivity": 16.2, "refractive_index": 1.973, "birefringence": 0.034, "lowest_optical_vibration_at_Γ_in_cm⁻¹": 88, "highest_vibration_at_Γ_without_the_longitudinal_shift_in_cm⁻¹": 833, "highest_vibration_at_Γ_with_the_longitudinal_shift_in_cm⁻¹": 860}, "structure": {"cell": {"a": 6.076, "c": 8.38}, "sites": [["Li", "4a", 0, 0.2163, 0], ["Zn", "4c", 0.2584, 0.2584, 0.625], ["Nb", "4b", 0.5, 0.2149, 0], ["O", "8d", 0.0193, 0.2651, 0.254], ["O", "8d", 0.2671, 0.4822, 0.0175]], "relaxed_in": "PBE0", "starting_structure": "a measured one from the Crystallography Open Database"}, "notes_on_the_results": {"notes": ["Our DFT code calculated the response to a field and the vibrations at Γ by perturbation theory in PBE0, for the relaxed crystal. The force constants come from a coarser k-mesh than usual, and are corrected by the change that r²SCAN shows between the two. The field's k-mesh was a little too coarse. So the response is corrected by two thirds of the change that r²SCAN shows from that mesh to a converged one, since HSE06's electronic permittivity changed by about that share in our tests. Uncorrected, its mean is 3.84.", "Electronic permittivity ε∞, with the ions held: 3.85 in the plane of a and b and 3.98 along c, with a mean of 3.89. Well below the gap and above the vibrations, the mean gives a refractive index of 1.973, and the birefringence is 0.034, with the higher index for a field along c.", "Born charges in e, as means over directions: Li +1.08 (principal values +0.84, +0.91 and +1.50), Zn +2.46 (principal values +2.19, +2.44 and +2.74), Nb +5.64 (principal values +4.93, +5.52 and +6.47), O1 −2.18 (principal values −3.69, −1.58 and −1.27), O2 −2.41 (principal values −3.49, −2.48 and −1.26).", "Static permittivity, with the ions free and the cell held: 14.2 in the plane of a and b and 20.2 along c, with a mean of 16.2. Of the 12.3 that the ions add to the mean, 1.68 comes from the vibration at 232 cm⁻¹ (kinetic energy 41% O, 27% Zn, 18% Nb and 14% Li), 1.51 from that at 195 cm⁻¹ (59% O and 38% Zn) and 1.02 from that at 331 cm⁻¹ (63% O, 16% Zn and 12% Nb). The lowest vibration that adds 0.1 or more is at 88 cm⁻¹ (59% Nb, 20% O and 12% Li), and adds 0.30. The polar vibrations' mean frequency, weighted by what each adds and taken over inverse squares, is 218 cm⁻¹.", "Optical vibrations at Γ, without the longitudinal shift, run from 88 to 833 cm⁻¹, and number 81. The lowest one's kinetic energy is 59% Nb, 20% O and 12% Li, and the highest one's 95% O. With the field that a long polar wave brings, the highest frequency in any direction is 860 cm⁻¹, and that vibration's kinetic energy is 86% O."]}, "run_times": {"this_calculation": ["Our DFT code, PBE0 DFPT Γ-point phonons with their ground state (28 atoms, 18 k-points): 20 min on 16 vCPUs (AMD EPYC).", "Our DFT code, r²SCAN DFPT Γ-point phonons with their ground state, 2 runs (28 atoms): 49 s (18 k-points) and 73 s (36 k-points) on 16 vCPUs (Intel Xeon).", "Our DFT code, PBE0 single point (28 atoms, 8 k-points): 14 s on 16 vCPUs (AMD EPYC).", "Our DFT code, PBE0 DFPT permittivity and Born charges with their ground state (28 atoms, 8 k-points): 3.5 min on 16 vCPUs (Intel Xeon).", "Our DFT code, r²SCAN DFPT permittivity and Born charges with their ground state (28 atoms, 8 k-points): 59 s on 4 vCPUs (AMD EPYC).", "Our DFT code, r²SCAN DFPT permittivity and Born charges with their ground state (28 atoms, 36 k-points, further k-points of its own for the field's response): 18 s on 16 vCPUs (Intel Xeon).", "Together these used 7.1 vCPU-hours."]}}